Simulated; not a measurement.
{"formula": "CaV3O5", "space_group": "P2_1/m", "property": "magnetic ordering temperature, exchange couplings and magnons", "method": {"name": "r²SCAN linear response, with a classical Monte Carlo", "program": "The DFT code and UppASD 6.0.2"}, "notes": ["The spins are turned slightly, with all the electrons free to relax, and the energy is mapped on E = −Σ J e·e over pairs of unit vectors, so a positive J favours parallel spins.", "The response leaves out the U with which the crystal was relaxed.", "The Curie–Weiss temperature is much rougher than an ordering temperature, and can have the wrong sign where couplings compete.", "A coupling's neighbours are the number of such pairs that an atom of its first site has, on average.", "An element's sites are numbered as they come in the structure.", "The remaining notes are on the crystal's structure and ground state.", "In our tests on oxides, the gap in r²SCAN with a U missed measured ones by 0.5 eV on average, and was about as often too wide as too narrow.", "r²SCAN+U can choose the wrong magnetic order, or give one to a crystal that really has none.", "With a U, an order of the d orbitals can distort a crystal far more than it really does."], "caution": "Some of these results are doubtful; see the notes after them.", "structure": {"cell": {"a": 3.021, "b": 12.601, "c": 5.171, "beta": 105.33}, "sites": [["Ca", "2e", 0.4722, 0.25, 0.9639], ["V", "2a", 0, 0, 0], ["V", "4f", 0.2716, 0.6089, 0.539], ["O", "2e", 0.8116, 0.25, 0.619], ["O", "4f", 0.0904, 0.1408, 0.2037], ["O", "4f", 0.3643, 0.0485, 0.7135]], "relaxed_in": "r²SCAN+U (U = 1 eV on V)", "starting_structure": "a calculated one from the Open Quantum Materials Database"}, "values": {"neel_temperature_K": 347, "mean_field_temperature_K": 522, "curie_weiss_temperature_K": -352, "model_keeps_the_order": true, "magnon_bandwidth_meV": 138, "fastest_magnon_speed_km_per_s": 32, "slowest_magnon_speed_km_per_s": 23, "mean_spins_with_what_they_induce_μB": {"V1": 2.51, "V2": 2.0}, "chief_couplings": [{"pair": "V1–V2", "distance_Å": 3.02, "neighbours": 2, "spins": "opposed", "J_meV": -26.9}, {"pair": "V1–V2", "distance_Å": 3.04, "neighbours": 2, "spins": "parallel", "J_meV": 3.8}, {"pair": "V1–V2", "distance_Å": 3.1, "neighbours": 2, "spins": "opposed", "J_meV": -15.3}, {"pair": "V1–V1", "distance_Å": 3.02, "neighbours": 2, "spins": "opposed", "J_meV": -37.1}, {"pair": "V2–V2", "distance_Å": 3.02, "neighbours": 2, "spins": "opposed", "J_meV": -13.8}, {"pair": "V2–V2", "distance_Å": 3.14, "neighbours": 1, "spins": "parallel", "J_meV": -0.45}, {"pair": "V2–V2", "distance_Å": 3.17, "neighbours": 1, "spins": "opposed", "J_meV": -9.4}, {"pair": "V2–V2", "distance_Å": 3.56, "neighbours": 1, "spins": "parallel", "J_meV": 15.7}]}, "ground_state": {"method": "r²SCAN+U", "program": "dft", "energy_above_hull_meV_per_atom": 16, "magnetic_order": "antiferromagnetic"}, "notes_on_the_results": {"notes": ["In this calculation it is an insulator, with a gap of 0.13 eV. That is judged on a k-mesh, between whose points so narrow a gap may close.", "All of one atom's couplings add up to: V1 +174, V2 +102 meV. In such a sum each counts as positive where it favours this order. The model fades them out between 7 and 14 Å, and each sum is of the faded ones, though the chief couplings are given whole. In the model, parallel spins lie 104 meV per spin above this order, with the structure held.", "In the model this order is stable against every small turn, so no spiral, canting or other order lies lower.", "The magnons are from linear spin-wave theory without anisotropy. The highest magnons lie above this calculation's gap of about 0.13 eV, though the theory assumes that they lie far below the electrons' own excitations. So their bandwidth may be far too high.", "The response is on a k-mesh of 288 points, with a smearing of 0.1 eV. The DFT code warned that this smearing is too wide for a gap on that mesh, so the couplings may be far from those at 0 K.", "With the same couplings, quantum spins that all had one S would have mean-field and Curie–Weiss temperatures (S + 1)/S times as large as these classical ones. But the model's moments differ in size, and if the real spins do too, no such factor holds.", "The remaining notes are on the crystal's structure and ground state.", "The crystal's relaxation began in space group Cmcm with 18 atoms in the primitive cell, and didn't keep that symmetry."]}, "run_times": {"this_property": ["r²SCAN single point (36 atoms, 40 k-points, spin-polarised, light settings): 21 s on 16 vCPUs (AMD EPYC).", "r²SCAN single point with exchange couplings (36 atoms, 288 k-points, spin-polarised): 11 min on 16 vCPUs (Intel Xeon).", "UppASD, classical Heisenberg Monte Carlo temperature scan with the model's ground state and spin waves (12 spins and 2,180 couplings per cell, supercells of some thousands of spins): 3.8 min on 2 vCPUs (AMD EPYC).", "Together these used 3.2 vCPU-hours."]}}